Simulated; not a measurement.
{"formula": "FeF3", "space_group": "Fd-3m", "property": "phonon spectrum", "method": {"name": "harmonic phonons by finite displacements in r²SCAN+U", "program": "The DFT code for the forces and phonopy 4.13 for the interpolation, with our own scripts for the force constants and sums", "known_error": "In our tests of r²SCAN on magnetic insulators, mostly with a U, the highest optical frequency at Γ, without any longitudinal shift, was typically 1% from the measured one and at worst 35% (17 crystals), and the entropy, which lacks the spins' part, up to 22% too low (4)."}, "notes": ["The force constants are from frozen waves at 4 distinct wavevectors, on a superlattice that is at least 14 Å across.", "Its magnetic state has less symmetry than its space group, as has any distortion that comes with it, which can split modes, and where it makes two kinds of one named point, the softer is listed.", "The LO–TO splitting is from Born charges and ε∞ found by perturbation theory with PBEsol+U, on the crystal as relaxed in PBEsol+U, with a U of 3.5 eV on Fe, so the longitudinal modes and the highest frequency are less sure than the rest.", "The optical frequencies at Γ are without the shift of the longitudinal modes.", "The sums over the modes are given whether or not the crystal survives to each temperature, and leave out anharmonicity, thermal expansion and the spins' part.", "An instability between the calculated wavevectors could be missed, as could a weak one to a uniform strain.", "The Debye temperature is that of a Debye spectrum with the same mean frequency, and can lie far from the usual one, which rests on the sound waves.", "The dispersion's lines are in the reciprocal axes of the conventional cell, and run from Γ up to the wave that doubles the primitive cell. A point with * is interpolated, which is least sure for the lowest branches, and can make a real mode imaginary. At ζ = 0 the longitudinal modes have their shift for that direction. The moments make some equivalent directions unlike. Each line is only one of those, and its indices don't say which.", "The remaining notes are on the crystal's structure and ground state.", "A real form can lie above another if it is made at high pressure or temperature. DFT can also misrank two forms, as r²SCAN puts rutile above anatase, and hcp Co above bcc.", "In our tests on five chlorides and bromides, the gap in r²SCAN with a U was up to 1.5 eV too narrow. We have tested no fluoride, whose gap may be several eV too narrow.", "r²SCAN+U can choose the wrong magnetic order, or give one to a crystal that really has none."], "caution": "The crystal's structure or ground state is in some doubt; see the notes after the results.", "structure": {"origin_choice": 2, "cell": {"a": 10.363}, "sites": [["Fe", "16c", 0, 0, 0], ["F", "48f", 0.3106, 0.125, 0.125]], "relaxed_in": "r²SCAN+U (U = 2.5 eV on Fe)", "starting_structure": "a measured one from the Crystallography Open Database"}, "values": {"has_imaginary_modes": false, "highest_frequency_cm-1": 646, "optical_frequencies_at_gamma_cm-1": [95, 96, 96, 122, 123, 134, 135, 135, 173, 173, 173, 185, 186, 186, 194, 195, 195, 227, 228, 232, 233, 233, 298, 298, 298, 308, 346, 403, 406, 406, 411, 411, 412, 414, 414, 414, 477, 479, 479, 485, 492, 492, 598, 598, 600], "highest_longitudinal_frequency_at_gamma_cm-1": 622, "frequencies_at_zone_boundary_cm-1": {"X": [42, 44, 108, 109, 117, 117, 127, 127, 133, 134, 143, 143, 170, 171, 171, 172, 186, 186, 242, 244, 252, 254, 273, 273, 296, 298, 298, 298, 324, 324, 345, 345, 354, 356, 424, 424, 434, 440, 442, 454, 454, 460, 489, 489, 619, 619, 624, 625], "L": [48, 48, 71, 113, 113, 115, 116, 118, 128, 129, 157, 164, 164, 166, 179, 180, 185, 197, 198, 236, 244, 244, 264, 278, 278, 299, 306, 310, 311, 338, 339, 342, 362, 410, 412, 413, 427, 444, 444, 455, 460, 478, 481, 491, 590, 611, 613, 646]}, "dispersion_cm-1": {"(ζ, 0, 0)": {"ζ = 0": [0, 0, 0, 95, 96, 96, 122, 123, 134, 135, 135, 173, 173, 173, 185, 186, 194, 195, 195, 221, 227, 228, 232, 233, 234, 298, 299, 299, 308, 346, 403, 406, 411, 411, 412, 414, 414, 414, 425, 477, 479, 485, 490, 492, 598, 599, 600, 622], "ζ = 1/2*": [46, 49, 87, 88, 90, 108, 118, 127, 137, 137, 141, 154, 169, 169, 175, 178, 191, 201, 227, 227, 237, 238, 239, 261, 263, 292, 295, 296, 310, 343, 378, 379, 381, 386, 416, 421, 426, 427, 432, 468, 474, 480, 482, 484, 609, 612, 614, 621], "ζ = 1": [43, 44, 108, 109, 116, 117, 127, 129, 132, 133, 143, 144, 169, 169, 172, 172, 186, 187, 242, 244, 253, 253, 273, 274, 296, 297, 297, 298, 323, 324, 344, 345, 354, 355, 425, 425, 429, 434, 453, 454, 459, 462, 480, 480, 620, 620, 627, 627]}, "(ζ, ζ, 0)": {"ζ = 0": [0, 0, 0, 95, 96, 96, 122, 123, 134, 135, 135, 173, 173, 173, 185, 186, 194, 195, 195, 221, 227, 228, 232, 233, 234, 298, 299, 299, 308, 346, 403, 406, 411, 411, 412, 414, 414, 414, 425, 477, 479, 485, 490, 492, 598, 599, 600, 622], "ζ = 1/2*": [53, 77, 84, 89, 89, 117, 125, 126, 129, 134, 145, 161, 162, 170, 171, 178, 193, 215, 228, 230, 233, 240, 252, 269, 281, 290, 295, 302, 318, 335, 342, 369, 377, 391, 414, 414, 424, 430, 449, 466, 467, 471, 473, 490, 597, 612, 619, 637], "ζ = 1": [42, 44, 108, 109, 117, 117, 127, 127, 133, 134, 143, 143, 170, 171, 171, 172, 186, 186, 242, 244, 252, 254, 273, 273, 296, 298, 298, 298, 324, 324, 345, 345, 354, 356, 424, 424, 434, 440, 442, 454, 454, 460, 489, 489, 619, 619, 624, 625]}, "(ζ, ζ, ζ)": {"ζ = 0": [0, 0, 0, 95, 96, 96, 122, 123, 134, 135, 135, 173, 173, 173, 185, 186, 194, 195, 195, 221, 227, 228, 232, 233, 234, 298, 299, 299, 308, 346, 404, 406, 410, 411, 412, 414, 414, 414, 425, 477, 479, 485, 490, 492, 598, 599, 600, 620], "ζ = 1/4*": [40, 40, 82, 84, 98, 99, 121, 122, 134, 134, 146, 165, 165, 171, 181, 182, 189, 201, 202, 232, 233, 235, 239, 257, 257, 296, 296, 297, 310, 344, 378, 378, 392, 409, 411, 413, 425, 428, 430, 471, 474, 481, 483, 491, 593, 605, 607, 634], "ζ = 1/2": [48, 48, 71, 113, 113, 115, 116, 118, 128, 129, 157, 164, 164, 166, 179, 180, 185, 197, 198, 236, 244, 244, 264, 278, 278, 299, 306, 310, 311, 338, 339, 342, 362, 410, 412, 413, 427, 444, 444, 455, 460, 478, 481, 491, 590, 611, 613, 646]}}, "density_of_states": {"bin_width_cm-1": 40, "percent_of_modes": [0, 5, 8, 11, 11, 8, 8, 9, 6, 5, 9, 10, 3, 0, 1, 7, 0]}, "mean_frequency_cm-1": 294, "mean_frequency_by_element_cm-1": {"Fe": 279, "F": 300}, "debye_temperature_of_the_mean_frequency_K": 565, "widest_gap_cm-1": 98, "branch_groups": [{"branches": 44, "range_cm-1": [0, 492], "kinetic_energy_percent": {"F": 74, "Fe": 26}}, {"branches": 4, "range_cm-1": [590, 646], "kinetic_energy_percent": {"F": 87, "Fe": 13}}], "zero_point_energy_meV_per_atom": 54.8, "vibrational_free_energy_meV_per_atom": {"50 K": 55, "100 K": 53, "200 K": 41, "298 K": 22, "600 K": -77, "1000 K": -264}, "vibrational_entropy_J_per_K_mol_atoms": {"50 K": 1.7, "100 K": 6.0, "200 K": 15.3, "298 K": 22.9, "600 K": 38.6, "1000 K": 50.9}, "isochoric_heat_capacity_J_per_K_mol_atoms": {"50 K": 3.6, "100 K": 9.5, "200 K": 17.2, "298 K": 20.6, "600 K": 23.7, "1000 K": 24.5}, "isochoric_specific_heat_at_298_K_J_per_g_K": 0.731, "mean_on_site_force_constant_N_per_m": {"Fe": 330, "F": 129}, "rms_displacement_along_one_axis_at_298_K_Å": {"Fe": 0.086, "F": 0.119}, "rms_displacement_along_one_axis_at_0_K_Å": {"Fe": 0.041, "F": 0.065}}, "measured": ["Measured on FeF3 (R-3c): heat capacity 91.002 J/(mol K) (298.15 K).", "Measured on FeF3 (D0_12, R-3c): heat capacity 91 J/(mol K) (298 K).", "Measured on FeF3 (R-3c): standard entropy 98.4 J/(mol K) (298 K).", "Measured on FeF3 (R-3c): standard entropy 98.32 J/(mol K) (298 K).", "Measured on FeF3 (R-3c): standard entropy 24.5 J/(K·mol of atoms) (298 K)."], "ground_state": {"method": "r²SCAN+U", "program": "dft", "energy_above_hull_meV_per_atom": 31, "magnetic_order": "antiferromagnetic"}, "notes_on_the_results": {"notes": ["The zone's boundary is listed only where a wave doubles the cell. The softest mode there has 61% of its kinetic energy on F and 39% on Fe. F moves furthest.", "The forces are those of its calculated antiferromagnetic order at 0 K.", "The remaining notes are on the crystal's structure and ground state.", "The crystal lies 31 meV per atom above another structure of this formula, a measured one (COD 1000476) in space group R-3c.", "In its magnetic order, a distortion shifts atoms by up to 0.01 Å, which is averaged out in the structure that is given."]}, "run_times": {"this_property": ["r²SCAN+U single point, 59 runs (spin-polarised): from 21 s (32 atoms, 32 k-points) to 66 s (64 atoms, 16 k-points) on 16 vCPUs, summing to 41 min.", "PBEsol+U single point (32 atoms, 36 k-points, spin-polarised): 21 s on 4 vCPUs (AMD EPYC).", "PBEsol+U single point (32 atoms, 72 k-points, spin-polarised): 27 s on 16 vCPUs (AMD EPYC).", "PBEsol+U relaxation (32 atoms, 36 k-points, spin-polarised, 4 steps): 19 s on 16 vCPUs (AMD EPYC).", "PBEsol+U single point with band energies, 2 runs (32 atoms, 72 k-points, spin-polarised): 26 s (bands at 9 k-points) and 47 s (bands at 29 k-points) on 16 vCPUs (AMD EPYC).", "PBEsol+U DFPT permittivity and Born charges with their ground state (32 atoms, 36 k-points, 144-point k-mesh for the field's response in a reduced basis, spin-polarised): 9.4 min on 16 vCPUs (AMD EPYC).", "phonopy, phonon spectrum and thermal properties from given force constants (16 atoms): 6 s on 4 vCPUs (AMD EPYC).", "phonopy, phonon density of states from given force constants (16 atoms): 3 s on 4 vCPUs (AMD EPYC).", "phonopy, phonon dispersion from given force constants (16 atoms): 3 s on 4 vCPUs (AMD EPYC).", "Together these used 14 vCPU-hours."]}}